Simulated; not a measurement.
{"pair": "Si–Co", "atomic_numbers": [14, 27], "series": ["Short-range repulsion between Si and another atom", "Short-range repulsion between Co and another atom"], "about": "The energy of two neutral atoms as they're pushed together, over that of the separate atoms in the same method. It sets how an ion scatters and slows in plasma etching, sputtering and implantation. Each value is that of the lowest electronic state found with the nuclei at rest. A real collision can be too fast to stay in that state, and can eject electrons, and in a solid the neighbours change the last few eV.", "method": "All-electron calculations in PySCF, spin-unrestricted, with scalar relativity (spin-free X2C), Gaussian nuclei, density fitting and no spin–orbit coupling. The basis is Dyall's uncontracted all-electron triple-zeta one, to which we added even-tempered diffuse functions, and d and f functions in its gaps. It has no counterpoise correction. Of the functionals, r²SCAN is the main one, and only ωB97M-V has a term for dispersion.", "search": "At each distance r²SCAN searched the spins and the numbers of filled σ, π, δ and φ orbitals, in the like double-zeta basis, with real orbitals and the symmetry C2v. It moved one electron at a time, tried the neighbouring distances' configurations and orbitals, and tried opposite spins on the two atoms. The other methods ranked up to twelve of its configurations within 2 eV of its lowest, in that basis. Its own lowest few and each of theirs were then run in the triple-zeta basis, where each method gives its lowest. They all start from r²SCAN's orbitals, so they can miss a state that it puts higher or lacks, as where Hartree–Fock would part the two spins further, or slide into another of the same symmetry. No solution's stability was tested, so one may be a saddle point, and too high. For each free atom, up to eight within 2 eV were run in every method. A d-block atom was also run from every high-spin filling of its s and d orbitals, and of their hybrids. Under about 100 eV, Hartree–Fock then made a like search of its own for the pair, and gives the lower of its two results. MP2 and CCSD(T) weren't run on that search's states.", "correlated_methods": "CCSD(T) is unrestricted MP2 in the triple-zeta basis, plus the difference between CCSD(T) and MP2 in the double-zeta one, without its highest empty orbitals. For the pair it's the lowest over the configurations that are lowest in r²SCAN, ωB97M-V or MP2. A run with an amplitude over 0.6 has broken down, and isn't counted, for the pair or for an atom. CCSD(T) also needs the same Hartree–Fock determinant in both bases. So under 100 eV it isn't given where a jump in the difference between their MP2 correlation energies suggests otherwise, as at about 0.2% of points. MP2 and CCSD(T) correlate the outer 29 of the 41 electrons, and are given only at distances where a gap still lies between those and the rest. In MP2 tests of four heavy pairs that freeze shallow shells, that raised the repulsion by up to 4% at 20 to 110 eV, and by up to 16% at a few eV.", "formulas": "ZBL, Kr–C and Molière aren't calculations of this pair. They're the general screened Coulomb formulas that simulators of sputtering and implantation use, with the last two on Firsov's screening length, as in SDTrimSP's manual (Mutzke et al., report IPP 2019-02).", "numerical_checks": "A sample of 89 pairs was searched again, about twice as widely. Atoms with open d shells are the hardest to search, and there is one such atom in 39 of those pairs, and two in 14. Of the sample's 1845 distances, the second search was over 0.05 eV lower at 5 (at worst by 0.08 eV, for Mg–La at 2.2 Å, or 4% of its energy of 2.11 eV), and the first at 4 (at worst by 0.12 eV, for Br–Zr at 2 Å, or 7.1% of its energy of -1.67 eV). At 24 test geometries of 12 pairs, a much finer grid, exact integrals on the same density, and dropping fewer nearly dependent functions each moved r²SCAN's repulsion by at most 0.004 eV, and at most 0.7%.", "lab_check": "This sort of pair hasn't been checked against measurements, which we have only for pairs of noble gases. Pairs of noble gases missed our check against 26 curves of 14 pairs, which were fitted to the scattering of fast beams between 1954 and 1974, and mostly come from one review (Leonas, Sov. Phys. Usp. 15, 266 (1973)). At the middles of those curves, from 0.4 to 78 eV, r²SCAN's closest approach is off by a mean 5.4% (the mark was 5%, the signed mean is +3.7% and the worst 13%), CCSD(T)'s by 5.4% and the ZBL formula's by 9.7%. In its changes between pairs, of a mean 0.61 Å, r²SCAN is off by 21% (the mark was a third), with the right sign in 219 of the 222 over 0.1 Å.", "doubts": ["CCSD(T) puts the free Co atom's configuration that is lowest in r²SCAN 0.6 eV over another. So the two methods' curves end in unlike atoms, and r²SCAN's last few eV are less sure, as are the formulas' errors against them.", "Some of these results are doubtful; see the notes after them."], "free_atoms_in_r²SCAN": {"Si": {"spin": 2, "highest_filled_level_eV": -4.9}, "Co": {"spin": 3, "highest_filled_level_eV": -4.22}}, "energies_eV": [{"distance_Å": 0.2, "r²SCAN": 7237.8, "LDA": 7223.3, "PBE0": 7234.9, "ωB97M-V": 7238.9, "Hartree–Fock": 7241.5, "MP2": 7238.2, "CCSD(T)": 7238.3, "ZBL": 7231.3, "Kr–C": 7384.8, "Molière": 7135.4}, {"distance_Å": 0.25, "r²SCAN": 4611.7, "LDA": 4598.8, "PBE0": 4609.5, "ωB97M-V": 4612.7, "Hartree–Fock": 4618.3, "MP2": 4613.8, "CCSD(T)": 4614.1, "ZBL": 4512.6, "Kr–C": 4671.1, "Molière": 4583.8}, {"distance_Å": 0.3, "r²SCAN": 3012.0, "LDA": 3001.8, "PBE0": 3010.2, "ωB97M-V": 3012.9, "Hartree–Fock": 3015.8, "MP2": 3012.6, "CCSD(T)": 3012.8, "ZBL": 2976.8, "Kr–C": 3124.9, "Molière": 3141.0}, {"distance_Å": 0.35, "r²SCAN": 2035.5, "LDA": 2026.9, "PBE0": 2034.1, "ωB97M-V": 2036.3, "Hartree–Fock": 2039.1, "MP2": 2035.6, "CCSD(T)": 2035.9, "ZBL": 2045.9, "Kr–C": 2174.7, "Molière": 2253.3}, {"distance_Å": 0.4, "r²SCAN": 1423.4, "LDA": 1415.3, "PBE0": 1422.7, "ωB97M-V": 1424.4, "Hartree–Fock": 1429.5, "MP2": 1424.2, "CCSD(T)": 1424.9, "ZBL": 1451.9, "Kr–C": 1558.9, "Molière": 1671.2}, {"distance_Å": 0.45, "r²SCAN": 1021.7, "LDA": 1014.2, "PBE0": 1021.2, "ωB97M-V": 1022.8, "Hartree–Fock": 1028.3, "MP2": 1022.4, "CCSD(T)": 1023.6, "ZBL": 1057.4, "Kr–C": 1144.1, "Molière": 1270.3}, {"distance_Å": 0.5, "r²SCAN": 750.3, "LDA": 743.5, "PBE0": 749.8, "ωB97M-V": 751.5, "Hartree–Fock": 756.9, "MP2": 750.8, "CCSD(T)": 752.1, "ZBL": 786.7, "Kr–C": 856.0, "Molière": 983.7}, {"distance_Å": 0.6, "r²SCAN": 433.0, "LDA": 427.7, "PBE0": 432.6, "ωB97M-V": 433.8, "Hartree–Fock": 438.2, "MP2": 433.2, "CCSD(T)": 434.2, "ZBL": 458.1, "Kr–C": 502.1, "Molière": 613.6}, {"distance_Å": 0.7, "r²SCAN": 258.5, "LDA": 254.5, "PBE0": 258.6, "ωB97M-V": 259.6, "Hartree–Fock": 264.0, "MP2": 258.6, "CCSD(T)": 259.8, "ZBL": 280.9, "Kr–C": 309.4, "Molière": 396.7}, {"distance_Å": 0.8, "r²SCAN": 150.8, "LDA": 147.5, "PBE0": 151.1, "ωB97M-V": 152.0, "Hartree–Fock": 156.3, "MP2": 150.3, "CCSD(T)": 151.9, "ZBL": 179.0, "Kr–C": 198.0, "Molière": 262.8}, {"distance_Å": 0.9, "r²SCAN": 87.96, "LDA": 84.58, "PBE0": 88.48, "ωB97M-V": 88.91, "Hartree–Fock": 94.14, "MP2": 87.33, "CCSD(T)": 88.88, "ZBL": 117.5, "Kr–C": 130.6, "Molière": 177.1}, {"distance_Å": 1.0, "r²SCAN": 51.86, "LDA": 48.79, "PBE0": 52.55, "ωB97M-V": 52.84, "Hartree–Fock": 58.83, "MP2": 49.41, "CCSD(T)": 52.58, "ZBL": 78.97, "Kr–C": 88.11, "Molière": 120.9}, {"distance_Å": 1.1, "r²SCAN": 31.2, "LDA": 28.3, "PBE0": 32.08, "ωB97M-V": 32.25, "Hartree–Fock": 38.25, "MP2": 28.1, "CCSD(T)": 31.87, "ZBL": 54.14, "Kr–C": 60.58, "Molière": 83.39}, {"distance_Å": 1.2, "r²SCAN": 18.68, "LDA": 15.98, "PBE0": 19.56, "ωB97M-V": 19.69, "Hartree–Fock": 25.46, "MP2": 15.61, "CCSD(T)": 19.36, "ZBL": 37.77, "Kr–C": 42.26, "Molière": 58.01}, {"distance_Å": 1.3, "r²SCAN": 10.88, "LDA": 8.338, "PBE0": 11.74, "ωB97M-V": 11.83, "Hartree–Fock": 17.32, "MP2": 7.697, "CCSD(T)": 11.53, "ZBL": 26.75, "Kr–C": 29.83, "Molière": 40.64}, {"distance_Å": 1.4, "r²SCAN": 5.882, "LDA": 3.427, "PBE0": 6.751, "ωB97M-V": 6.817, "Hartree–Fock": 11.97, "MP2": 2.511, "CCSD(T)": 6.491, "ZBL": 19.21, "Kr–C": 21.25, "Molière": 28.64}, {"distance_Å": 1.5, "r²SCAN": 2.504, "LDA": 0.252, "PBE0": 3.227, "ωB97M-V": 3.27, "Hartree–Fock": 8.416, "MP2": -0.924, "CCSD(T)": 2.988, "ZBL": 13.98, "Kr–C": 15.26, "Molière": 20.29}, {"distance_Å": 1.6, "r²SCAN": 0.142, "LDA": -1.781, "PBE0": 0.905, "ωB97M-V": 0.962, "Hartree–Fock": 5.585, "MP2": -3.142, "CCSD(T)": 0.602, "ZBL": 10.29, "Kr–C": 11.03, "Molière": 14.44}, {"distance_Å": 1.8, "r²SCAN": -2.241, "LDA": -3.986, "PBE0": -1.472, "ωB97M-V": -1.321, "Hartree–Fock": 2.099, "MP2": -0.677, "CCSD(T)": -1.405, "ZBL": 5.757, "Kr–C": 5.843, "Molière": 7.392}, {"distance_Å": 2.0, "r²SCAN": -2.981, "LDA": -4.481, "PBE0": -2.282, "ωB97M-V": -2.005, "Hartree–Fock": 0.351, "MP2": -1.508, "CCSD(T)": -2.108, "ZBL": 3.345, "Kr–C": 3.145, "Molière": 3.833}], "closest_approach": {"about": "The turning point of a head-on collision with that energy in the centre-of-mass frame, by interpolating each method's energies.", "values": [{"energy_eV": 1, "distance_Å": {"r²SCAN": 1.558, "LDA": 1.472, "PBE0": 1.595, "ωB97M-V": 1.598, "Hartree–Fock": 1.896, "MP2": 1.439, "CCSD(T)": 1.578, "ZBL": 2.49, "Kr–C": 2.379, "Molière": 2.418}, "formulas'_errors_in_%_of_r²SCAN's_distance": {"ZBL": 59.8, "Kr–C": 52.7, "Molière": 55.2}, "of_the_methods_but_Hartree–Fock": {"spread_in_%_of_r²SCAN's_distance": 10.2, "against_ZBL": "all stop the atoms closer together"}}, {"energy_eV": 3, "distance_Å": {"r²SCAN": 1.483, "LDA": 1.411, "PBE0": 1.508, "ωB97M-V": 1.51, "Hartree–Fock": 1.736, "MP2": 1.389, "CCSD(T)": 1.5, "ZBL": 2.042, "Kr–C": 2.015, "Molière": 2.075}, "formulas'_errors_in_%_of_r²SCAN's_distance": {"ZBL": 37.7, "Kr–C": 35.9, "Molière": 40.0}, "of_the_methods_but_Hartree–Fock": {"spread_in_%_of_r²SCAN's_distance": 8.2, "against_ZBL": "all stop the atoms closer together"}}, {"energy_eV": 10, "distance_Å": {"r²SCAN": 1.315, "LDA": 1.274, "PBE0": 1.33, "ωB97M-V": 1.332, "Hartree–Fock": 1.452, "MP2": 1.266, "CCSD(T)": 1.326, "ZBL": 1.609, "Kr–C": 1.63, "Molière": 1.709}, "formulas'_errors_in_%_of_r²SCAN's_distance": {"ZBL": 22.4, "Kr–C": 24.0, "Molière": 30.0}, "of_the_methods_but_Hartree–Fock": {"spread_in_%_of_r²SCAN's_distance": 5.0, "against_ZBL": "all stop the atoms closer together"}}, {"energy_eV": 30, "distance_Å": {"r²SCAN": 1.108, "LDA": 1.089, "PBE0": 1.114, "ωB97M-V": 1.115, "Hartree–Fock": 1.159, "MP2": 1.089, "CCSD(T)": 1.112, "ZBL": 1.266, "Kr–C": 1.298, "Molière": 1.387}, "formulas'_errors_in_%_of_r²SCAN's_distance": {"ZBL": 14.3, "Kr–C": 17.2, "Molière": 25.2}, "of_the_methods_but_Hartree–Fock": {"spread_in_%_of_r²SCAN's_distance": 2.4, "against_ZBL": "all stop the atoms closer together"}}, {"energy_eV": 100, "distance_Å": {"r²SCAN": 0.876, "LDA": 0.87, "PBE0": 0.877, "ωB97M-V": 0.878, "Hartree–Fock": 0.888, "MP2": 0.875, "CCSD(T)": 0.878, "ZBL": 0.94, "Kr–C": 0.967, "Molière": 1.051}, "formulas'_errors_in_%_of_r²SCAN's_distance": {"ZBL": 7.3, "Kr–C": 10.4, "Molière": 19.9}, "of_the_methods_but_Hartree–Fock": {"spread_in_%_of_r²SCAN's_distance": 0.9, "against_ZBL": "all stop the atoms closer together"}}, {"energy_eV": 300, "distance_Å": {"r²SCAN": 0.671, "LDA": 0.668, "PBE0": 0.671, "ωB97M-V": 0.672, "Hartree–Fock": 0.675, "MP2": 0.671, "CCSD(T)": 0.672, "ZBL": 0.686, "Kr–C": 0.707, "Molière": 0.767}, "formulas'_errors_in_%_of_r²SCAN's_distance": {"ZBL": 2.2, "Kr–C": 5.3, "Molière": 14.3}, "of_the_methods_but_Hartree–Fock": {"spread_in_%_of_r²SCAN's_distance": 0.5, "against_ZBL": "all stop the atoms closer together"}}, {"energy_eV": 1000, "distance_Å": {"r²SCAN": 0.4534, "LDA": 0.4522, "PBE0": 0.4533, "ωB97M-V": 0.4535, "Hartree–Fock": 0.4544, "MP2": 0.4535, "CCSD(T)": 0.4537, "ZBL": 0.4592, "Kr–C": 0.4728, "Molière": 0.4967}, "formulas'_errors_in_%_of_r²SCAN's_distance": {"ZBL": 1.3, "Kr–C": 4.3, "Molière": 9.6}, "of_the_methods_but_Hartree–Fock": {"spread_in_%_of_r²SCAN's_distance": 0.3, "against_ZBL": "all stop the atoms closer together"}}, {"energy_eV": 3000, "distance_Å": {"r²SCAN": 0.3005, "LDA": 0.3001, "PBE0": 0.3004, "ωB97M-V": 0.3005, "Hartree–Fock": 0.3006, "MP2": 0.3005, "CCSD(T)": 0.3005, "ZBL": 0.299, "Kr–C": 0.3054, "Molière": 0.3066}, "formulas'_errors_in_%_of_r²SCAN's_distance": {"ZBL": -0.5, "Kr–C": 1.6, "Molière": 2.0}, "of_the_methods_but_Hartree–Fock": {"spread_in_%_of_r²SCAN's_distance": 0.2, "against_ZBL": "all stop the atoms farther apart"}}]}, "momentum_transfer_cross_section": {"about": "The classical scattering integral of 1 − cos θ over the impact area, at that energy in the centre-of-mass frame, by our own quadrature. A calculated curve counts only where it's positive, so the pair's attraction is left out. The nuclear stopping is the energy that the moving atom loses to one at rest, integrated over the impact area, and so is that area times half its loss in a head-on collision. It's for the elements' mean masses, and leaves out electronic stopping.", "values": [{"energy_eV": 100, "area_Å²": {"r²SCAN": 2.81, "LDA": 2.76, "PBE0": 2.82, "ωB97M-V": 2.83, "Hartree–Fock": 2.92, "MP2": 2.79, "CCSD(T)": 2.82, "ZBL": 3.35, "Kr–C": 3.55, "Molière": 4.15}, "formulas'_errors_in_%_of_r²SCAN's_area": {"ZBL": 19.2, "Kr–C": 26.4, "Molière": 47.7}, "nuclear_stopping": {"Si on Co": {"energy_in_the_laboratory_eV": 148, "eV_Å²": {"r²SCAN": 181.0, "ZBL": 216.0}}, "Co on Si": {"energy_in_the_laboratory_eV": 310, "eV_Å²": {"r²SCAN": 381.0, "ZBL": 454.0}}}}, {"energy_eV": 300, "area_Å²": {"r²SCAN": 1.72, "LDA": 1.71, "PBE0": 1.72, "ωB97M-V": 1.73, "Hartree–Fock": 1.74, "MP2": 1.73, "CCSD(T)": 1.73, "ZBL": 1.85, "Kr–C": 1.97, "Molière": 2.33}, "formulas'_errors_in_%_of_r²SCAN's_area": {"ZBL": 7.4, "Kr–C": 14.1, "Molière": 35.4}, "nuclear_stopping": {"Si on Co": {"energy_in_the_laboratory_eV": 443, "eV_Å²": {"r²SCAN": 334.0, "ZBL": 359.0}}, "Co on Si": {"energy_in_the_laboratory_eV": 930, "eV_Å²": {"r²SCAN": 701.0, "ZBL": 753.0}}}}, {"energy_eV": 1000, "area_Å²": {"r²SCAN": 0.849, "LDA": 0.845, "PBE0": 0.849, "ωB97M-V": 0.85, "Hartree–Fock": 0.852, "MP2": 0.851, "CCSD(T)": 0.851, "ZBL": 0.873, "Kr–C": 0.927, "Molière": 1.06}, "formulas'_errors_in_%_of_r²SCAN's_area": {"ZBL": 2.7, "Kr–C": 9.1, "Molière": 25.0}, "nuclear_stopping": {"Si on Co": {"energy_in_the_laboratory_eV": 1477, "eV_Å²": {"r²SCAN": 548.0, "ZBL": 563.0}}, "Co on Si": {"energy_in_the_laboratory_eV": 3098, "eV_Å²": {"r²SCAN": 1150.0, "ZBL": 1180.0}}}}, {"energy_eV": 3000, "area_Å²": {"r²SCAN": 0.391, "LDA": 0.39, "PBE0": 0.391, "ωB97M-V": 0.391, "Hartree–Fock": 0.392, "MP2": 0.392, "CCSD(T)": 0.391, "ZBL": 0.393, "Kr–C": 0.414, "Molière": 0.438}, "formulas'_errors_in_%_of_r²SCAN's_area": {"ZBL": 0.5, "Kr–C": 5.8, "Molière": 11.9}, "nuclear_stopping": {"Si on Co": {"energy_in_the_laboratory_eV": 4430, "eV_Å²": {"r²SCAN": 758.0, "ZBL": 761.0}}, "Co on Si": {"energy_in_the_laboratory_eV": 9295, "eV_Å²": {"r²SCAN": 1590.0, "ZBL": 1600.0}}}}]}, "electronic_states": {"about": "In r²SCAN. The screening is the energy as a share of the bare nuclei's repulsion. The spin is the excess of electrons with one spin over those with the other, or 2S. Where S² is well over S(S + 1), the determinant mixes several spin states, and its spin needn't be the true ground state's. Other methods' spins are given where their lowest configuration's differs. A dipole is positive if the second atom's end is. The next configuration's energy is over the lowest's, and is given only where one that was run lies within 1 eV. It has to differ in its numbers of σ, π, δ or φ electrons, or of doubly filled orbitals.", "values": [{"distance_Å": 0.2, "screening": 0.266, "electrons": "18 σ, 19 π, 4 δ", "spin": 1, "S²": 0.77, "highest_filled_level_eV": -4.03, "dipole_D": -5.08, "starts_tried": 8}, {"distance_Å": 0.25, "screening": 0.212, "electrons": "20 σ, 17 π, 4 δ", "spin": 1, "S²": 0.76, "highest_filled_level_eV": -2.93, "dipole_D": -2.97, "starts_tried": 8}, {"distance_Å": 0.3, "screening": 0.166, "electrons": "20 σ, 17 π, 4 δ", "spin": 1, "S²": 0.76, "highest_filled_level_eV": -2.61, "dipole_D": -2.85, "starts_tried": 8}, {"distance_Å": 0.35, "screening": 0.131, "electrons": "20 σ, 17 π, 4 δ", "spin": 1, "S²": 0.76, "highest_filled_level_eV": -2.37, "dipole_D": -2.69, "starts_tried": 7}, {"distance_Å": 0.4, "screening": 0.105, "electrons": "20 σ, 17 π, 4 δ", "spin": 1, "S²": 0.75, "highest_filled_level_eV": -2.42, "dipole_D": -0.19, "starts_tried": 7}, {"distance_Å": 0.45, "screening": 0.0845, "electrons": "19 σ, 18 π, 4 δ", "spin": 3, "S²": 3.75, "highest_filled_level_eV": -3.85, "dipole_D": 1.46, "spin_in_other_methods": {"LDA": 1, "ωB97M-V": 1, "MP2": 1, "CCSD(T)": 1}, "next_configuration_eV": 0.15, "starts_tried": 11}, {"distance_Å": 0.5, "screening": 0.0689, "electrons": "19 σ, 18 π, 4 δ", "spin": 3, "S²": 3.75, "highest_filled_level_eV": -4.99, "dipole_D": 1.01, "starts_tried": 11}, {"distance_Å": 0.6, "screening": 0.0477, "electrons": "19 σ, 18 π, 4 δ", "spin": 3, "S²": 3.75, "highest_filled_level_eV": -4.85, "dipole_D": 1.34, "spin_in_other_methods": {"ωB97M-V": 1}, "next_configuration_eV": 0.19, "starts_tried": 11}, {"distance_Å": 0.7, "screening": 0.0332, "electrons": "19 σ, 18 π, 4 δ", "spin": 3, "S²": 3.75, "highest_filled_level_eV": -5.24, "dipole_D": 3.1, "starts_tried": 12}, {"distance_Å": 0.8, "screening": 0.0222, "electrons": "19 σ, 18 π, 4 δ", "spin": 3, "S²": 3.75, "highest_filled_level_eV": -4.83, "dipole_D": 3.41, "starts_tried": 13}, {"distance_Å": 0.9, "screening": 0.0145, "electrons": "20 σ, 17 π, 4 δ", "spin": 1, "S²": 0.77, "highest_filled_level_eV": -3.96, "dipole_D": 4.06, "spin_in_other_methods": {"Hartree–Fock": 3}, "next_configuration_eV": 0.33, "starts_tried": 12}, {"distance_Å": 1.0, "screening": 0.00953, "electrons": "20 σ, 17 π, 4 δ", "spin": 1, "S²": 0.77, "highest_filled_level_eV": -3.6, "dipole_D": 2.85, "next_configuration_eV": 0.36, "starts_tried": 20}, {"distance_Å": 1.1, "screening": 0.00631, "electrons": "21 σ, 16 π, 4 δ", "spin": 1, "S²": 0.75, "highest_filled_level_eV": -3.67, "dipole_D": -1.53, "spin_in_other_methods": {"Hartree–Fock": 3}, "next_configuration_eV": 0.14, "starts_tried": 19}, {"distance_Å": 1.2, "screening": 0.00412, "electrons": "21 σ, 16 π, 4 δ", "spin": 1, "S²": 0.76, "highest_filled_level_eV": -3.94, "dipole_D": -1.0, "spin_in_other_methods": {"Hartree–Fock": 3}, "next_configuration_eV": 0.64, "starts_tried": 31}, {"distance_Å": 1.3, "screening": 0.0026, "electrons": "21 σ, 16 π, 4 δ", "spin": 1, "S²": 0.76, "highest_filled_level_eV": -3.93, "dipole_D": -0.39, "spin_in_other_methods": {"Hartree–Fock": 3}, "next_configuration_eV": 0.62, "starts_tried": 31}, {"distance_Å": 1.4, "screening": 0.00151, "electrons": "21 σ, 16 π, 4 δ", "spin": 1, "S²": 0.76, "highest_filled_level_eV": -3.64, "dipole_D": 0.16, "spin_in_other_methods": {"Hartree–Fock": 3}, "next_configuration_eV": 0.28, "starts_tried": 39}, {"distance_Å": 1.5, "screening": 0.00069, "electrons": "22 σ, 16 π, 3 δ", "spin": 1, "S²": 0.79, "highest_filled_level_eV": -4.48, "dipole_D": 0.22, "spin_in_other_methods": {"Hartree–Fock": 3}, "next_configuration_eV": 0.15, "starts_tried": 41}, {"distance_Å": 1.6, "screening": 4.17e-05, "electrons": "22 σ, 16 π, 3 δ", "spin": 1, "S²": 0.83, "highest_filled_level_eV": -4.58, "dipole_D": 0.5, "next_configuration_eV": 0.39, "starts_tried": 44}, {"distance_Å": 1.8, "screening": -0.000741, "electrons": "22 σ, 16 π, 3 δ", "spin": 1, "S²": 1.08, "highest_filled_level_eV": -4.72, "dipole_D": 0.91, "spin_in_other_methods": {"MP2": 3}, "next_configuration_eV": 0.52, "starts_tried": 33}, {"distance_Å": 2.0, "screening": -0.0011, "electrons": "22 σ, 16 π, 3 δ", "spin": 1, "S²": 1.49, "highest_filled_level_eV": -4.86, "dipole_D": 1.24, "spin_in_other_methods": {"MP2": 3}, "next_configuration_eV": 0.47, "starts_tried": 31}]}, "convergence_with_the_basis": [{"distance_Å": 0.3, "r²SCAN_eV": {"double_zeta": 3050.1, "triple_zeta": 3012.0, "quadruple_zeta": 3009.8}, "triple_over_quadruple_in_%": 0.1}, {"distance_Å": 0.7, "r²SCAN_eV": {"double_zeta": 261.6, "triple_zeta": 258.5, "quadruple_zeta": 258.3}, "triple_over_quadruple_in_%": 0.1}, {"distance_Å": 1.1, "r²SCAN_eV": {"double_zeta": 31.73, "triple_zeta": 31.2, "quadruple_zeta": 31.18}, "triple_over_quadruple_in_%": 0.1}, {"distance_Å": 1.5, "r²SCAN_eV": {"double_zeta": 2.68, "triple_zeta": 2.504, "quadruple_zeta": 2.507}, "triple_over_quadruple_in_%": -0.1}], "against_VASP": {"about": "How close VASP's PAW files can come. These are other runs than those above: r²SCAN without spin and with Fermi smearing of 0.3 eV, for the pair and its atoms, so that both codes treat spin and occupations alike. The values are free energies. VASP had its PBE-made files, a cubic box of 11 Å and the stated cutoff. Its error is against PySCF with all electrons, and includes those of its frozen cores, its overlapping spheres, its cutoff and its box, and that of PySCF's basis. The box's reached 3.5% in tests with Cs, at 3 eV. VASP's error is given as a percentage only where the all-electron repulsion is over 3 eV. A null is a run that didn't converge or finish, as VASP's may not where its spheres overlap far.", "values": [{"distance_Å": 0.8, "all_electrons_eV": 149.8, "VASP_eV": {"Si and Co at 400 eV": 48.47, "Si and Co_pv at 400 eV": 56.32, "Si_sv_GW and Co_sv_GW at 900 eV": 210.5}, "error_in_%": {"Si and Co at 400 eV": -67.6, "Si and Co_pv at 400 eV": -62.4, "Si_sv_GW and Co_sv_GW at 900 eV": 40.6}}, {"distance_Å": 0.9, "all_electrons_eV": 85.99, "VASP_eV": {"Si and Co at 400 eV": 32.98, "Si and Co_pv at 400 eV": 36.74, "Si_sv_GW and Co_sv_GW at 900 eV": 113.0}, "error_in_%": {"Si and Co at 400 eV": -61.6, "Si and Co_pv at 400 eV": -57.3, "Si_sv_GW and Co_sv_GW at 900 eV": 31.4}}, {"distance_Å": 1.0, "all_electrons_eV": 49.82, "VASP_eV": {"Si and Co at 400 eV": 23.77, "Si and Co_pv at 400 eV": 26.17, "Si_sv_GW and Co_sv_GW at 900 eV": 60.51}, "error_in_%": {"Si and Co at 400 eV": -52.3, "Si and Co_pv at 400 eV": -47.5, "Si_sv_GW and Co_sv_GW at 900 eV": 21.5}}, {"distance_Å": 1.1, "all_electrons_eV": 29.15, "VASP_eV": {"Si and Co at 400 eV": 17.36, "Si and Co_pv at 400 eV": 19.16, "Si_sv_GW and Co_sv_GW at 900 eV": 32.79}, "error_in_%": {"Si and Co at 400 eV": -40.4, "Si and Co_pv at 400 eV": -34.3, "Si_sv_GW and Co_sv_GW at 900 eV": 12.5}}, {"distance_Å": 1.2, "all_electrons_eV": 16.83, "VASP_eV": {"Si and Co at 400 eV": 12.14, "Si and Co_pv at 400 eV": 13.47, "Si_sv_GW and Co_sv_GW at 900 eV": 17.92}, "error_in_%": {"Si and Co at 400 eV": -27.9, "Si and Co_pv at 400 eV": -20.0, "Si_sv_GW and Co_sv_GW at 900 eV": 6.5}}, {"distance_Å": 1.3, "all_electrons_eV": 9.017, "VASP_eV": {"Si and Co at 400 eV": 7.568, "Si and Co_pv at 400 eV": 8.467, "Si_sv_GW and Co_sv_GW at 900 eV": 9.374}, "error_in_%": {"Si and Co at 400 eV": -16.1, "Si and Co_pv at 400 eV": -6.1, "Si_sv_GW and Co_sv_GW at 900 eV": 4.0}}, {"distance_Å": 1.4, "all_electrons_eV": 3.9, "VASP_eV": {"Si and Co at 400 eV": 3.706, "Si and Co_pv at 400 eV": 4.226, "Si_sv_GW and Co_sv_GW at 900 eV": 4.063}, "error_in_%": {"Si and Co at 400 eV": -5.0, "Si and Co_pv at 400 eV": 8.4, "Si_sv_GW and Co_sv_GW at 900 eV": 4.2}}, {"distance_Å": 1.5, "all_electrons_eV": 0.547, "VASP_eV": {"Si and Co at 400 eV": 0.707, "Si and Co_pv at 400 eV": 0.945, "Si_sv_GW and Co_sv_GW at 900 eV": 0.634}}, {"distance_Å": 1.6, "all_electrons_eV": -1.607, "VASP_eV": {"Si and Co at 400 eV": -1.423, "Si and Co_pv at 400 eV": -1.346, "Si_sv_GW and Co_sv_GW at 900 eV": -1.558}}, {"distance_Å": 1.8, "all_electrons_eV": -3.679, "VASP_eV": {"Si and Co at 400 eV": -3.599, "Si and Co_pv at 400 eV": -3.595, "Si_sv_GW and Co_sv_GW at 900 eV": -3.659}}, {"distance_Å": 2.0, "all_electrons_eV": -4.125, "VASP_eV": {"Si and Co at 400 eV": -4.093, "Si and Co_pv at 400 eV": -4.091, "Si_sv_GW and Co_sv_GW at 900 eV": -4.114}}]}, "notes_on_the_results": {"doubts": ["At 1.8, 2 Å a coupled-cluster amplitude is over 0.25, so one determinant describes the pair poorly, and MP2 and CCSD(T) are less sure there.", "At 1.1, 1.2, 1.3, 1.4, 1.5, 1.6 Å MP2 is over 1.5 eV and over 10% from CCSD(T), so its second order isn't enough there."]}, "run_times": ["a free atom's levels in PySCF, in r²SCAN and then Hartree–Fock, to choose its frozen core, 2 runs (1 atoms): 2 to 7 s each on 16 vCPUs (AMD EPYC).", "all-electron runs of a free atom in PySCF: a search of its configurations in r²SCAN, and then LDA, PBE0, ωB97M-V, Hartree–Fock, MP2 and CCSD(T), 2 runs (1 atoms): 12 to 148 s each on 16 vCPUs (AMD EPYC).", "all-electron runs of the pair at each distance in PySCF: a search of its configurations in r²SCAN, and then LDA, PBE0, ωB97M-V, Hartree–Fock, MP2 and CCSD(T) (2 atoms): 4,118 s on 16 vCPUs (AMD EPYC).", "a search of the pair's configurations, in all-electron Hartree–Fock in PySCF (2 atoms): 1,163 s on 16 vCPUs (AMD EPYC).", "all-electron runs of a free atom in PySCF, from each high-spin filling of its s and d orbitals: r²SCAN, LDA, PBE0, ωB97M-V, Hartree–Fock, MP2 and CCSD(T) (1 atoms): 153 s on 16 vCPUs (Intel Xeon).", "all-electron r²SCAN single points without spin in PySCF, of the pair and its atoms (2 atoms): 115 s on 16 vCPUs (AMD EPYC)."]}